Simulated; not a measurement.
{"formula": "Ti15Si9C", "space_group": "P6_3mc", "property": "electric field gradients and quadrupole couplings", "method": {"name": "r²SCAN", "program": "dft", "known_error": "In our tests on 74 crystals, 83 quadrupole couplings of various elements lay typically 10% from the measured ones, and within 25% four times in five, though small ones can be far off."}, "notes": ["The gradients are for atoms at rest. Vzz is the tensor's principal value of largest size. A coupling is the size of eQVzz/h, for the isotope's tabulated quadrupole moment Q (Stone, IAEA, INDC(NDS)-0833, 2021). A site's number counts its element's sites in the structure's order."], "caution": "Some of these results are doubtful; see the notes after them.", "values": {"sites": {"Ti1": {"Vzz_1e21_V_per_m2": -3.41, "asymmetry": 0.07, "Vzz_axis": "at right angles to c (towards a neighbouring Si)", "isotope": "49Ti", "quadrupole_coupling_size_MHz": 20.4, "highest_NQR_line_MHz": 4.36}, "Ti2": {"Vzz_1e21_V_per_m2": 2.67, "asymmetry": 0.56, "Vzz_axis": "at 88° to its shortest bond (to C)", "isotope": "49Ti", "quadrupole_coupling_size_MHz": 15.9, "highest_NQR_line_MHz": 3.3}, "Ti3": {"Vzz_1e21_V_per_m2": 2.65, "asymmetry": 0.5, "Vzz_axis": "at 88° to its shortest bond (to C)", "isotope": "49Ti", "quadrupole_coupling_size_MHz": 15.8, "highest_NQR_line_MHz": 3.3}, "Ti4": {"Vzz_1e21_V_per_m2": 1.46, "asymmetry": 1.0, "isotope": "49Ti", "quadrupole_coupling_size_MHz": 8.72, "highest_NQR_line_MHz": 1.67}, "Si1": {"Vzz_1e21_V_per_m2": 3.37, "asymmetry": 0.78}, "Si2": {"Vzz_1e21_V_per_m2": 3.6, "asymmetry": 0.58}, "Si3": {"Vzz_1e21_V_per_m2": 3.73, "asymmetry": 0.75}, "C": {"Vzz_1e21_V_per_m2": -0.38, "asymmetry": 0.0}}}, "structure": {"cell": {"a": 12.873, "c": 5.134}, "sites": [["Ti", "6c", 0.0825, 0.9175, 0], ["Ti", "6c", 0.2532, 0.7468, 0.4821], ["Ti", "6c", 0.4131, 0.5869, 0.0015], ["Ti", "12d", 0.0055, 0.3355, 0.243], ["Si", "6c", 0.1314, 0.8686, 0.5061], ["Si", "6c", 0.201, 0.799, 0.9738], ["Si", "6c", 0.4667, 0.5333, 0.4989], ["C", "2b", "1/3", "2/3", 0.2415]], "relaxed_in": "r²SCAN", "starting_structure": "a guess, made by putting other elements into another crystal's structure, and relaxing or resizing it with learned potentials"}, "ground_state": {"method": "r²SCAN", "program": "dft", "energy_above_hull_meV_per_atom": 0, "magnetic_order": "none"}, "notes_on_the_results": {"notes": ["At Si1, Si2, Si3 and C, a coarser mesh of k-points may change the gradient by up to a quarter, or by 0.04 × 10²¹ V/m² where it is small.", "Where the asymmetry is near 1, Vzz's sign and axis say little."]}, "run_times": {"this_property": ["r²SCAN single point with electric field gradients, 2 runs (50 atoms): 57 s (128 k-points) and 61 s (160 k-points) on 16 vCPUs (AMD EPYC)."]}}